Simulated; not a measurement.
{"formula": "Sr2Zn3Al2", "space_group": "C2/m", "property": "relaxed structure and formation energy", "method": {"name": "r²SCAN", "program": "dft", "known_error": "On alloys and other crystals with few anions or none in our tests, it missed measured formation enthalpies by 0.05 eV per atom and volumes by 1.5% on average. Its competing phases and elements may have used any of our builds. Put on one zero, their energies agreed within 0.13 meV per atom in nine of ten, but about one magnetic run in fifty ended in another state."}, "notes": ["The hull is built from a list of measured and predicted phases of these elements, in the same method. Most of those were relaxed by a learned potential and then loosely by DFT, which in a few left the potential's cell as it was.", "The states at the Fermi level are averaged over about 0.1 eV.", "A label such as Zn1 counts that element's sites, in the structure's order.", "The formation energy is relative to fcc Sr (ferromagnetic in r²SCAN, unlike the real metal; the moments lower that metal by about 8 meV per Sr atom), hcp Zn and fcc Al.", "Our list of phases has no other structure of this formula, so none was compared."], "structure": {"cell": {"a": 11.848, "b": 4.341, "c": 7.325, "beta": 121.68}, "sites": [["Sr", "4i", 0.3585, 0, 0.2456], ["Zn", "2a", 0, 0, 0], ["Zn", "4i", 0.1252, 0, 0.4215], ["Al", "4i", 0.3684, 0, 0.7857]], "relaxed_in": "r²SCAN", "before_relaxation": {"source": "a calculated one from the Alexandria database", "space_group": "C2/m", "cell": {"a": 11.625, "b": 4.496, "c": 7.095, "beta": 118.5}, "sites": [["Sr", "4i", 0.3473, 0, 0.2361], ["Zn", "2a", 0, 0, 0], ["Zn", "4i", 0.0957, 0, 0.4179], ["Al", "4i", 0.3636, 0, 0.7539]]}}, "values": {"formation_energy_eV_per_atom": -0.212, "energy_above_hull_meV_per_atom": 82, "cohesive_energy_eV_per_atom": 2.38, "band_gap_eV": 0.0, "states_at_fermi_level_per_eV_per_atom": 0.4, "unenhanced_sommerfeld_coefficient_mJ_per_K2_per_mol_of_atoms": 0.93, "density_g_per_cm3": 4.41, "volume_Å3_per_atom": 22.9, "magnetic_order": "none", "dimensions_of_bonding": 3, "is_polar": false, "nearest_neighbours_Å": {"Zn–Zn": 2.63, "Zn–Al": 2.65, "Sr–Zn": 3.19}, "neighbours": {"Sr": "8 Zn at 3.19 to 3.73 Å, 4 Al (1 at 3.36, 2 at 3.37 and 1 at 3.43 Å) and 3 Sr (1 at 3.47 and 2 at 3.81 Å)", "Zn1": "2 Zn at 2.63 Å, 4 Al at 2.65 Å and 6 Sr (2 at 3.64 and 4 at 3.73 Å) [icosahedron]", "Zn2": "1 Zn at 2.63 Å, 3 Al (2 at 2.67 and 1 at 2.71 Å) and 5 Sr (2 at 3.19, 2 at 3.48 and 1 at 3.61 Å) [2 more Zn at 3.35 Å]", "Al": "5 Zn (2 at 2.65, 2 at 2.67 and 1 at 2.71 Å), 1 Al at 3.05 Å and 4 Sr (1 at 3.36, 2 at 3.37 and 1 at 3.43 Å)"}, "lowest_mixture_of_other_formulas": [{"formula": "SrZn2Al2", "space_group": "I4/mmm", "share_of_atoms": 0.536, "formation_energy_eV_per_atom": -0.329, "structure_is_by_analogy": true}, {"formula": "Sr2Zn2Al", "space_group": "Immm", "share_of_atoms": 0.357, "formation_energy_eV_per_atom": -0.257, "structure_is_from": "Alexandria"}, {"formula": "SrZn2", "space_group": "Imma", "share_of_atoms": 0.107, "formation_energy_eV_per_atom": -0.246, "structure_is_from": "the Materials Project"}], "energy_above_that_mixture_meV_per_atom": 82}, "notes_on_the_results": {"notes": ["DFT reaches this structure both by itself and after a learned potential has taken the relaxation's first steps. No distortion of lower symmetry was looked for, except any that an order of spins or orbitals brings, so the crystal may be unstable against one.", "No lower state came from starting with parallel spins."]}, "run_times": {"relaxation_and_ground_state": ["The learned potential PET-MAD, first guess at the structure, which DFT may not use (7 atoms): 12 s on 4 vCPUs (AMD EPYC).", "r²SCAN single point, 5 runs (7 atoms): from 7 s (192 k-points, light settings) to 30 s (60 k-points, spin-polarised) on 4 vCPUs (Intel Xeon), summing to 91 s.", "r²SCAN single point (7 atoms, 576 k-points): 10 s on 16 vCPUs (AMD EPYC).", "r²SCAN relaxation, 3 runs (7 atoms): from 8 s (240 k-points, 6 steps) to 12 s (576 k-points, 5 steps) on 16 vCPUs (AMD EPYC), summing to 31 s.", "r²SCAN relaxation (7 atoms, 100 k-points, 5 steps): 19 s on 4 vCPUs (Intel Xeon).", "r²SCAN single point with band energies (7 atoms, 288 k-points, bands at 386 k-points): 11 s on 16 vCPUs (AMD EPYC).", "Together these used 22 vCPU-minutes."]}}